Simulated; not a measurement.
{"formula": "MgZnZrO4", "space_group": "Imma", "property": "spin–orbit splittings at the band edges", "method": {"name": "r²SCAN with spin–orbit coupling", "program": "dft", "known_error": "In our tests on 11 semiconductors with no atom heavier than tellurium, r²SCAN's split-off energies were typically 5% under the measured ones (in Carrier and Wei, arXiv:cond-mat/0403409), while its gaps are usually too narrow, and its spin splittings have had only one test against measurement (Sakano et al., arXiv:1205.3005)."}, "notes": ["The bands, and so the gap, were made self-consistent with spin–orbit coupling, with no atom moved.", "The crystal has an inversion, which with time reversal keeps every level twofold, so no band's spins are split.", "Coordinates of k are in the reciprocal axes of the conventional cell.", "The remaining notes are on the crystal's structure and ground state.", "The gap in r²SCAN is typically 20 to 30% too narrow, by our tests."], "structure": {"cell": {"a": 6.015, "b": 6.316, "c": 8.651}, "sites": [["Mg", "4c", 0.25, 0.25, 0.25], ["Zn", "4e", 0, 0.25, 0.638], ["Zr", "4a", 0, 0, 0], ["O", "8h", 0, 0.0184, 0.2393], ["O", "8i", 0.2327, 0.25, 0.0047]], "relaxed_in": "r²SCAN", "starting_structure": "a calculated one from the Alexandria database"}, "values": {"r²SCAN_gap_without_the_coupling_eV": 3.76, "r²SCAN_gap_with_the_coupling_eV": 3.76, "valence_top_at": "near k = (0.17, 0.04, 0.21)", "conduction_bottom_at": "Γ", "valence_spin_splitting_meV": 0, "valence_spin_splitting_coefficient_α_eV_Å": 0, "conduction_spin_splitting_meV": 0, "conduction_spin_splitting_coefficient_α_eV_Å": 0}, "ground_state": {"method": "r²SCAN", "program": "dft", "energy_above_hull_meV_per_atom": 77, "magnetic_order": "none"}, "notes_on_the_results": {"notes": ["Without the coupling, neither edge is a threefold level that lies clear of the other bands, so no split-off energy is given."]}, "run_times": {"this_property": ["r²SCAN+SOC single point with band energies (14 atoms, 4×4×4 k-mesh, with a search for the band edges over many further k-points): 11 s on 16 vCPUs (AMD EPYC)."]}}